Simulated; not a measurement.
{"formula": "Zr2Te4O11Cl2", "space_group": "P-1", "property": "spin–orbit splittings at the band edges", "method": {"name": "r²SCAN with spin–orbit coupling", "program": "dft", "known_error": "In our tests on 11 semiconductors with no atom heavier than tellurium, r²SCAN's split-off energies were typically 5% under the measured ones (in Carrier and Wei, arXiv:cond-mat/0403409), while its gaps are usually too narrow, and its spin splittings have had only one test against measurement (Sakano et al., arXiv:1205.3005)."}, "notes": ["The bands, and so the gap, were made self-consistent with spin–orbit coupling, with no atom moved.", "The crystal has an inversion, which with time reversal keeps every level twofold, so no band's spins are split.", "Coordinates of k are in the reciprocal axes of the conventional cell.", "The remaining notes are on the crystal's structure and ground state.", "The gap in r²SCAN+rVV10 is typically 20 to 30% too narrow, by our tests."], "structure": {"cell": {"a": 7.81, "b": 9.304, "c": 10.255, "alpha": 110.14, "beta": 107.62, "gamma": 98.93}, "sites": [["Zr", "2i", 0.1136, 0.3889, 0.3808], ["Zr", "2i", 0.3753, 0.1099, 0.1091], ["Te", "2i", 0.0148, 0.2705, 1.0014], ["Te", "2i", 0.2194, 0.0282, 0.7363], ["Te", "2i", 0.2554, 0.5006, 0.7919], ["Te", "2i", 0.483, 0.771, 0.4692], ["Cl", "2i", 0.1031, 0.8816, 0.3716], ["Cl", "2i", 0.3672, 0.6078, 0.1083], ["O", "2i", 0.0704, 0.8272, 0.6773], ["O", "2i", 0.0691, 0.6055, 0.8316], ["O", "2i", 0.1089, 0.4905, 0.6], ["O", "2i", 0.1765, 0.1381, 0.9173], ["O", "2i", 0.1728, 0.9114, 0.0553], ["O", "2i", 0.1836, 0.2597, 0.1773], ["O", "2i", 0.2917, 0.5907, 0.4141], ["O", "2i", 0.3242, 0.3256, 0.5122], ["O", "2i", 0.415, 0.0116, 0.8923], ["O", "2i", 0.4419, 0.6762, 0.837], ["O", "2i", 0.4889, 0.1333, 0.3302]], "relaxed_in": "r²SCAN+rVV10", "starting_structure": "a measured one from the Crystallography Open Database"}, "values": {"r²SCAN_gap_without_the_coupling_eV": 3.49, "r²SCAN_gap_with_the_coupling_eV": 3.45, "valence_top_at": "zone-boundary point k = (0.5, 0, −0.5)", "conduction_bottom_at": "near k = (0.08, −0.08, 0.42)", "valence_spin_splitting_meV": 0, "valence_spin_splitting_coefficient_α_eV_Å": 0, "conduction_spin_splitting_meV": 0, "conduction_spin_splitting_coefficient_α_eV_Å": 0}, "ground_state": {"method": "r²SCAN+rVV10", "program": "dft", "energy_above_hull_meV_per_atom": 0, "magnetic_order": "none"}, "notes_on_the_results": {"notes": ["Without the coupling, neither edge is a threefold level that lies clear of the other bands, so no split-off energy is given."]}, "run_times": {"this_property": ["r²SCAN single point, 2 runs (38 atoms): 10 s (18 k-points) and 31 s (80 k-points) on 16 vCPUs (AMD EPYC).", "r²SCAN single point with band energies, 3 runs (38 atoms, 18 k-points): from 26 s (bands at 46 k-points) to 36 s (bands at 77 k-points) on 16 vCPUs (AMD EPYC), summing to 90 s.", "r²SCAN+SOC single point with band energies (38 atoms, 18 k-points, with a search for the band edges over many further k-points): 45 s on 16 vCPUs (AMD EPYC).", "Together these used 47 vCPU-minutes."]}}